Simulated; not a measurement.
{"formula": "BaY2Te4", "space_group": "Pnma", "property": "point defect", "of": {"defect": "K on Ba's site"}, "method": {"name": "DD-RSH-CAM supercell at one k-point, with the atoms held where r²SCAN+rVV10 left them after a search in PBEsol, and corrected for its size", "program": "VASP 6.6.1, with our DFT code for the band gap and the permittivities, and pydefect 0.10.1 for the correction", "known_error": "Four deep acceptors' levels were 0.4 to 1.2 eV deeper than measured."}, "notes": ["Charges from +1 to −1 were calculated, in a supercell of 84 atoms whose images lie 13.4 Å apart. There, at one mean-value k-point, away from Γ, VASP relaxed eight defect structures with PBEsol, and then, with r²SCAN+rVV10, the best at each charge that the defect held. A relaxation stops, often at its first step in the second functional, once it is predicted to gain under 4 meV more in the first or 8 meV in the second, and that gain is counted. One that runs out of steps may have up to 50 meV left. The size correction (after Kumagai and Oba) uses a static permittivity of 14.2 to 15.8 by axis.", "Only the nearest neighbours are listed, so longer bonds may be left out.", "A shallow level's depth isn't the hybrid's own, since the model takes its mass and permittivity from the study in r²SCAN.", "The remaining notes are on the crystal's structure and ground state.", "Without spin–orbit coupling, a narrow gap in r²SCAN+rVV10 of a compound of Sb, Te, Hg or Tl can be too wide as well as too narrow.", "With spin–orbit coupling a gap in r²SCAN+rVV10 is usually too narrow, so it needn't be nearer the real one than the gap without."], "caution": "Some of these results are doubtful; see the notes after them.", "structure": {"cell": {"a": 13.708, "b": 4.458, "c": 16.193}, "sites": [["Ba", "4c", 0.2385, 0.25, 0.1695], ["Y", "4c", 0.059, 0.25, 0.3906], ["Y", "4c", 0.0815, 0.25, 0.9036], ["Te", "4c", 0.0914, 0.25, 0.5765], ["Te", "4c", 0.2956, 0.25, 0.8387], ["Te", "4c", 0.3723, 0.25, 0.5292], ["Te", "4c", 0.4726, 0.25, 0.284]], "relaxed_in": "r²SCAN+rVV10", "starting_structure": "a measured one from the Crystallography Open Database"}, "values": {"host_band_gap_eV": 1.59, "stable_charges": [0, -1], "transition_levels": [{"charges": "0/-1", "above_valence_band_eV": 0.03, "below_conduction_band_eV": 1.56, "kind": "shallow acceptor"}]}, "ground_state": {"method": "r²SCAN+rVV10", "program": "our DFT code", "energy_above_hull_meV_per_atom": 0, "magnetic_order": "none"}, "notes_on_the_results": {"notes": ["VASP then ran DD-RSH-CAM on two of the defect's structures and on the perfect cell, with the atoms held. Those are the states that were stable in r²SCAN or might become so, and the hybrid hasn't tested any other charge. The valence-band top is the perfect cell's highest level, moved by r²SCAN's step from its k-point to the true top, and the gap of 1.6 eV is DD-RSH-CAM's by our DFT code. These values leave out spin–orbit coupling, which narrows the ground state's gap by 0.20 eV. DD-RSH-CAM's share of exact exchange falls from 100% at short range to 13% at long range, which is the inverse of the crystal's electronic permittivity, and is half way between at 0.4 Å.", "As the Fermi level rises through the gap, the defect's charge goes from 0 to −1. (0/−1) is shallow: no deeper state of its hole was found, and a hydrogen-like model with a calculated band mass of 0.52 free-electron masses binds it by roughly 0.032 eV. No positive state was found to be stable in the gap.", "Counting from the valence-band top, the study from r²SCAN+rVV10's energies, in HSE06's gap of 1.4 eV, has (0/−1) shallow, about 0.032 eV from the valence-band top by a hydrogen-like model.", "At a charge of −1, it has 8 Te at 3.56 to 3.77 Å and 1 Y at 4.27 Å, where Ba had 8 Te at 3.53 to 3.72 Å and 1 Y at 4.34 Å.", "In DD-RSH-CAM some of the charge is in a band at a charge of 0, so that state is left out.", "These further numbers aren't settled. A state at a charge of 0 isn't counted, since some of the charge is in a band. If it is counted, then by DD-RSH-CAM's own states, at 0 and −1, (0/−1) lies 0.09 eV above the valence-band top. The energy of so spread a hole depends on the cell. At its one k-point, the perfect crystal's highest filled level lies 0.19 eV below the valence-band top, and the hole gains up to 0.17 eV by exchange with itself.", "The remaining notes are on the crystal's structure and ground state.", "The ground state's band edges weren't searched for again with spin–orbit coupling, so its gap with that may be too wide."]}, "run_times": {"this_property": ["Our DFT code, r²SCAN DFPT permittivity and Born charges with their ground state (28 atoms, 24 k-points, further k-points of its own for the field's response): 2.7 min on 16 vCPUs (AMD EPYC).", "Our DFT code, RPA@r²SCAN dielectric matrix at one q-point with its ground state (28 atoms, 2 k-points, 4,128 empty bands, 100 eV screening cutoff): 8.7 min on 16 vCPUs (AMD EPYC).", "Our DFT code, DD-RSH-CAM single point (28 atoms, 6 k-points): 3.1 min on 32 vCPUs (AMD EPYC).", "Our DFT code, DD-RSH-CAM's screened stand-in single point with band energies (28 atoms, 6 k-points, bands at 2 k-points): 2.9 min on 32 vCPUs (AMD EPYC).", "Our DFT code, r²SCAN single point (28 atoms, 12 k-points): 37 s on 4 vCPUs (AMD EPYC).", "Our DFT code, r²SCAN single point (28 atoms, 60 k-points): 29 s on 16 vCPUs (AMD EPYC).", "Our DFT code, r²SCAN single point with band energies, 2 runs (28 atoms, 12 k-points): 16 s (bands at 7 k-points) and 62 s (bands at 76 k-points) on 16 vCPUs (AMD EPYC).", "Our DFT code, HSE06 single point with band energies (28 atoms, 6 k-points, bands at 2 k-points): 6.2 min on 32 vCPUs (Intel Xeon).", "Our DFT code, r²SCAN single point with band energies (28 atoms, 24 k-points, bands at 4 k-points): 62 s on 4 vCPUs (Intel Xeon Platinum 8259CL).", "Our DFT code, r²SCAN DFPT Γ-point phonons, permittivity and Born charges with their ground state (28 atoms, 24 k-points, further k-points of its own for the field's response): 13 s on one H100 GPU.", "pydefect, finite-size charge corrections, 11 runs: 2 to 4 s each on 4 vCPUs (AMD EPYC), summing to 32 s.", "Its runs, timed or not, include those on the perfect crystal, and the semilocal search for the defect's structures."]}}